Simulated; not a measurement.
{"material": "ZrO2 with Ti on 9.38% of the cation sites, stress-free", "series": ["Fluorite oxides with 3 Ti on cation sites, in a cell of 32 formula units, stress-free: the host changes", "ZrO2 with 3 X on cation sites, in a cell of 32 formula units, stress-free: the element X changes", "ZrO2 with n Ti on cation sites, in a cell of 32 formula units, stress-free: the number n changes"], "method": "Plane-wave PAW DFT in our DFT code, with static nuclei, in a neutral periodic cell of 32 formula units, Zr29Ti3O64. Structures were searched with the learned potential PET-MAD, which also proposed the steps, and relaxed on r²SCAN+rVV10's forces at the k-point (¼, ¼, ¼). Values in r²SCAN, PBEsol and LDA are each relaxed again in that functional, on its own lattice, and HSE06's are single points on the r²SCAN+rVV10 structures. Energies, gaps and charges are taken on four k-points that include Γ, after a search for lower electronic states, which also tries spin in the main method, and in the others if the gap is narrow. A gap is between the last filled and the first empty level there, a defect's included. The smooth cutoff is centred at 570 eV, or 510 eV in HSE06. The cell's edges are free and its angles held, but for the monoclinic phase's own. The polar phase's long axis is a, its polar and spacer layers alternate along b, and its polar axis is c. Space groups are those of the pure oxides. Each phase was tested for a plateau by relaxing its atoms further, towards 0.001 eV/Å, and then its cell if they moved, and any fall of over 0.5 meV per formula unit was kept. The cations are in one fixed quasi-random arrangement. Coordinations are Hoppe's effective ones, with their weighted bond lengths. The search for the tetragonal phase leans against forms in which Hf and Zr lose their eighth bond, and of two searches for a sevenfold phase, one that keeps it whole is preferred to one that half collapses. Two cells' levels are lined up by the mean electrostatic potential at their O atoms. There is no vibrational, surface or interface energy.", "known_errors": ["The checks against measurements give mean differences, for r²SCAN+rVV10 unless another method is named. Our marks were set beforehand. A value's is in brackets, and changes between compositions or stresses have to be within 50% of their size, with 80% going the right way.", "The polar phase's lattice constants, against measured ones of HfO2 with Ce, Y or Zr and of ZrO2: 0.6% off on 16 values (mark 1%). This met our marks.", "The HSE06 gap, against a film of Hf0.5Zr0.5O2: 6% too high on 1 value (mark 10%). This met our marks.", "The tetragonal phase's energy over the monoclinic's at 0 K, against the heats of that change in hot HfO2 and ZrO2: 28% too high on 2 values (mark 30%); the change is 98% off. This missed our marks.", "Whether the dopants with which one lab found a high remanent polarisation (Y, La, Sr, Ba, Nd, Sm and Er) favour polar over monoclinic HfO2, at 6.25%, more than those with a low one (Al, Ga, In, Mg, Co and Ni): 42 of 42 pairs go the right way. This met our marks. The order within either group wasn't tested.", "Which way HfO2's phases move with more Y, Sr, Ba, Mg or Ce, against experiment: 5 of 6 go the right way. This met our marks. The wrong one is Mg's.", "Other dopants weren't checked, nor the effects of vacancies or strain.", "VASP's r²SCAN+rVV10 differs by 6% on 23 energies (of 36 meV per formula unit on average).", "In undoped crystals, on 33 energies (of 47 meV per formula unit on average), the differences from the RPA are 6% for r²SCAN+rVV10, 33% for r²SCAN, 13% for PBEsol, 35% for LDA and 50% for HSE06.", "A doped cell's stress-free phases are searched twice, the second time harder. So a lower form may remain.", "Another quasi-random arrangement of the dopants changed 84 energies between phases by 24% on average, and 28 meV per formula unit at most."], "energy_over_the_polar_phase_meV_per_formula_unit": {"monoclinic (P2₁/c)": {"r²SCAN+rVV10": -36.1, "r²SCAN": -49.5, "PBEsol": -55.8, "LDA": -44.5, "HSE06": -60.3, "methods_agree_on_the_sign": "yes"}, "antipolar orthorhombic (Pbca)": {"r²SCAN+rVV10": -6.2, "r²SCAN": 1.8, "PBEsol": -5.1, "LDA": -9.8, "HSE06": 6.9, "methods_agree_on_the_sign": "no"}, "tetragonal (P4₂/nmc)": {"r²SCAN+rVV10": 8.7, "r²SCAN": 10.6, "PBEsol": 10.6, "LDA": 0.4, "HSE06": 11.1, "methods_agree_on_the_sign": "too close to tell"}}, "lowest_of_these": {"r²SCAN+rVV10": "monoclinic", "r²SCAN": "monoclinic", "PBEsol": "monoclinic", "LDA": "monoclinic", "HSE06": "monoclinic"}, "r²SCAN+rVV10_over_the_polar_phase_in_two_other_quasi_random_arrangements_searched_once_meV_per_formula_unit": [{"monoclinic": -38.6, "antipolar": -10.8, "tetragonal": 14.4}, {"monoclinic": -36.1, "antipolar": -7.1, "tetragonal": 9.0}], "changes": {"from": "ZrO2, stress-free", "the monoclinic (P2₁/c) phase's energy over the polar phase's, in meV per formula unit": {"r²SCAN+rVV10": -1.9, "r²SCAN": 0.9, "PBEsol": -3.1, "LDA": -5.0, "HSE06": 2.4, "methods_agree_on_the_sign": "no"}, "the antipolar orthorhombic (Pbca) phase's energy over the polar phase's, in meV per formula unit": {"r²SCAN+rVV10": 7.6, "r²SCAN": 11.8, "PBEsol": 6.1, "LDA": 3.4, "HSE06": 14.3, "methods_agree_on_the_sign": "yes"}, "the tetragonal (P4₂/nmc) phase's energy over the polar phase's, in meV per formula unit": {"r²SCAN+rVV10": -18.1, "r²SCAN": -19.8, "PBEsol": -15.4, "LDA": -9.7, "HSE06": -20.6, "methods_agree_on_the_sign": "yes"}, "the polar phase's gap, in eV": {"r²SCAN+rVV10": -0.95, "r²SCAN": -0.9, "PBEsol": -0.83, "LDA": -0.89, "HSE06": -0.8, "methods_agree_on_the_sign": "yes"}, "the polar phase's last filled and first empty levels, in eV": {"HSE06": [0.02, -0.78]}}, "phases": {"polar orthorhombic (Pca2₁)": {"search": "PET-MAD relaxed 51 starts, of which 51 kept this phase, and r²SCAN+rVV10 refined 2.", "r²SCAN+rVV10": {"a_b_c_A": [5.275, 5.03, 5.065], "volume_per_cation_site_A3": 33.6, "by_element": {"Ti": {"coordination": 5.5, "bond_A": 1.981, "bader_charge_e": 2.35}, "Zr": {"coordination": 6.6, "bond_A": 2.14, "bader_charge_e": 2.69}, "O": {"coordination": 3.3, "bond_A": 2.121, "bader_charge_e": -1.33}}, "mean_anion_shifts_from_fluorite_A": {"tetragonal_along_a": 0.375, "polar_along_c": 0.259, "antipolar_along_c": 0.269}, "rms_shift_from_the_pure_phase_A": 0.1}, "r²SCAN": {"a_b_c_A": [5.302, 5.042, 5.081]}, "PBEsol": {"a_b_c_A": [5.257, 5.02, 5.052]}, "LDA": {"a_b_c_A": [5.198, 4.983, 5.008]}, "gap_eV": {"r²SCAN+rVV10": 3.45, "r²SCAN": 3.5, "PBEsol": 3.04, "LDA": 3.01, "HSE06": 4.72}}, "monoclinic (P2₁/c)": {"search": "PET-MAD relaxed 51 starts, of which 51 kept this phase, and r²SCAN+rVV10 refined 2.", "r²SCAN+rVV10": {"a_b_c_A": [5.283, 5.101, 5.198], "angles_deg": [90.0, 90.0, 99.2], "volume_per_cation_site_A3": 34.57, "by_element": {"Ti": {"coordination": 5.7, "bond_A": 2.005, "bader_charge_e": 2.35}, "Zr": {"coordination": 6.7, "bond_A": 2.138, "bader_charge_e": 2.68}, "O": {"coordination": 3.4, "bond_A": 2.126, "bader_charge_e": -1.32}}}, "r²SCAN": {"a_b_c_A": [5.325, 5.126, 5.19], "angles_deg": [90.0, 90.0, 99.4]}, "PBEsol": {"a_b_c_A": [5.283, 5.099, 5.181], "angles_deg": [90.0, 90.0, 99.7]}, "LDA": {"a_b_c_A": [5.223, 5.055, 5.152], "angles_deg": [90.0, 90.0, 99.6]}, "gap_eV": {"r²SCAN+rVV10": 3.4, "r²SCAN": 3.4, "PBEsol": 3.0, "LDA": 3.0, "HSE06": 4.63}, "last_filled_and_first_empty_levels'_shifts_from_the_polar_phase_eV": {"HSE06": [0.03, -0.05]}}, "antipolar orthorhombic (Pbca)": {"search": "PET-MAD relaxed 51 starts, of which 51 kept this phase, and r²SCAN+rVV10 refined 2.", "r²SCAN+rVV10": {"a_b_c_A": [5.233, 5.0, 5.06], "volume_per_cation_site_A3": 33.1, "by_element": {"Ti": {"coordination": 6.4, "bond_A": 2.043, "bader_charge_e": 2.35}, "Zr": {"coordination": 6.8, "bond_A": 2.146, "bader_charge_e": 2.69}, "O": {"coordination": 3.4, "bond_A": 2.131, "bader_charge_e": -1.33}}}, "r²SCAN": {"a_b_c_A": [5.242, 5.013, 5.074]}, "PBEsol": {"a_b_c_A": [5.222, 4.99, 5.048]}, "LDA": {"a_b_c_A": [5.184, 4.954, 5.006]}, "gap_eV": {"r²SCAN+rVV10": 3.37, "r²SCAN": 3.34, "PBEsol": 2.98, "LDA": 3.01, "HSE06": 4.61}, "last_filled_and_first_empty_levels'_shifts_from_the_polar_phase_eV": {"HSE06": [-0.09, -0.2]}}, "tetragonal (P4₂/nmc)": {"search": "PET-MAD relaxed 51 starts, of which 51 kept this phase, and r²SCAN+rVV10 refined 2.", "r²SCAN+rVV10": {"a_b_c_A": [5.218, 5.06, 5.07], "volume_per_cation_site_A3": 33.47, "by_element": {"Ti": {"coordination": 4.3, "bond_A": 1.885, "bader_charge_e": 2.33}, "Zr": {"coordination": 6.5, "bond_A": 2.145, "bader_charge_e": 2.7}, "O": {"coordination": 3.1, "bond_A": 2.113, "bader_charge_e": -1.33}}, "rms_shift_from_the_pure_phase_A": 0.17, "share_of_Hf_and_Zr_with_eight_bonds_of_those_that_vacancies_allow": 0.93}, "r²SCAN": {"a_b_c_A": [5.246, 5.071, 5.081]}, "PBEsol": {"a_b_c_A": [5.196, 5.05, 5.059]}, "LDA": {"a_b_c_A": [5.096, 5.009, 5.028]}, "gap_eV": {"r²SCAN+rVV10": 3.83, "r²SCAN": 3.85, "PBEsol": 3.41, "LDA": 3.33, "HSE06": 5.12}, "last_filled_and_first_empty_levels'_shifts_from_the_polar_phase_eV": {"HSE06": [-0.11, 0.3]}}, "non-polar orthorhombic (Pbcn)": {"search": "PET-MAD relaxed 51 starts, of which 50 kept this phase, and r²SCAN+rVV10 refined 2.", "not_found": "In r²SCAN+rVV10 it relaxed to a structure nearer to the tetragonal phase. It ended 0.17 Å rms from the pure tetragonal phase, with 0 atoms over 0.7 Å from its sites, and 6% of the way to the monoclinic phase. That end lies at +8.8 meV per formula unit from the polar phase."}}, "r²SCAN+rVV10_structure_of_the_polar_phase": {"cell_A": [[10.55, 0.0, 0.0], [0.0, 10.061, 0.0], [0.0, 0.0, 10.13]], "fractional_positions": {"Ti": "0.0227 0.0024 0.0028; 0.2247 0.5034 0.2565; 0.5265 0.4978 0.5087", "Zr": "0.0157 0.0094 0.4985; 0.9850 0.2389 0.2449; 0.9845 0.2396 0.7528; 0.0182 0.5107 0.0033; 0.0102 0.5072 0.5001; 0.9861 0.7446 0.2511; 0.9868 0.7446 0.7500; 0.2364 0.0117 0.2486; 0.2349 0.0047 0.7528; 0.2625 0.2459 0.0011; 0.2633 0.2458 0.5027; 0.2341 0.5089 0.7456; 0.2687 0.7404 0.9988; 0.2622 0.7370 0.4911; 0.5110 0.0081 0.0016; 0.5134 0.0087 0.4985; 0.4862 0.2499 0.2524; 0.4836 0.2420 0.7506; 0.5171 0.5115 0.9960; 0.4830 0.7387 0.2495; 0.4837 0.7383 0.7402; 0.7341 0.0094 0.2460; 0.7335 0.0100 0.7507; 0.7658 0.2410 0.9981; 0.7664 0.2403 0.4992; 0.7339 0.5078 0.2524; 0.7389 0.5110 0.7514; 0.7654 0.7466 0.0026; 0.7615 0.7439 0.5015", "O": "0.1371 0.1454 0.1269; 0.1145 0.1462 0.3770; 0.1368 0.1437 0.6283; 0.1074 0.1372 0.8822; 0.0683 0.4098 0.1805; 0.1833 0.4122 0.4231; 0.0680 0.4068 0.6744; 0.1816 0.4094 0.9236; 0.1448 0.6381 0.1318; 0.1051 0.6401 0.3770; 0.1347 0.6445 0.6253; 0.1159 0.6476 0.8779; 0.0667 0.9117 0.1691; 0.1787 0.9061 0.4196; 0.0680 0.9098 0.6764; 0.1795 0.9117 0.9328; 0.3864 0.1191 0.1278; 0.3638 0.1157 0.3773; 0.3851 0.1057 0.6270; 0.3600 0.1112 0.8773; 0.3138 0.3598 0.1856; 0.4371 0.3562 0.4376; 0.3163 0.3402 0.6811; 0.4321 0.3436 0.9298; 0.3956 0.6189 0.1107; 0.3429 0.6131 0.3501; 0.3906 0.6005 0.6055; 0.3664 0.6067 0.8642; 0.3206 0.8510 0.1697; 0.4279 0.8432 0.4249; 0.3154 0.8375 0.6740; 0.4298 0.8464 0.9171; 0.6357 0.1462 0.1256; 0.6137 0.1465 0.3753; 0.6341 0.1451 0.6256; 0.6099 0.1427 0.8760; 0.5681 0.4112 0.1758; 0.6809 0.4094 0.4330; 0.5670 0.4118 0.6746; 0.6842 0.4096 0.9249; 0.6409 0.6451 0.1284; 0.6010 0.6330 0.3818; 0.6370 0.6404 0.6256; 0.6159 0.6482 0.8747; 0.5664 0.9094 0.1769; 0.6799 0.9084 0.4249; 0.5683 0.9068 0.6732; 0.6824 0.9124 0.9312; 0.8914 0.1020 0.1159; 0.8651 0.1059 0.3711; 0.8848 0.1069 0.6227; 0.8596 0.1134 0.8701; 0.8171 0.3397 0.1789; 0.9310 0.3415 0.4247; 0.8183 0.3433 0.6765; 0.9329 0.3465 0.9282; 0.8893 0.6088 0.1280; 0.8578 0.6098 0.3775; 0.8865 0.6089 0.6274; 0.8670 0.6154 0.8780; 0.8168 0.8409 0.1823; 0.9311 0.8425 0.4300; 0.8173 0.8416 0.6816; 0.9365 0.8583 0.9333"}}, "run_times": ["one phase's search with PET-MAD, and its r²SCAN+rVV10 relaxations in our DFT code, 15 runs (96 atoms): 176 to 396 s each on 4 vCPUs (AMD EPYC).", "one phase's search with PET-MAD, and its r²SCAN+rVV10 relaxations in our DFT code, 5 runs (96 atoms): 149 to 309 s each on 8 vCPUs (AMD EPYC).", "tighter r²SCAN+rVV10 relaxations of the phases in our DFT code, 12 runs (96 atoms): 70 to 121 s each on 8 vCPUs (Intel Xeon).", "r²SCAN+rVV10 single points in our DFT code, with a search for lower electronic states and Bader charges (96 atoms): 958 s on 8 vCPUs (AMD EPYC).", "the phases, bands and saddle relaxed again in r²SCAN, in our DFT code, with steps from PET-MAD (96 atoms): 1,926 s on 4 vCPUs (AMD EPYC).", "tighter r²SCAN relaxations of the phases in our DFT code (96 atoms): 435 s on 8 vCPUs (Intel Xeon).", "r²SCAN single points in our DFT code, with a search for lower electronic states (96 atoms): 267 s on 16 vCPUs (AMD EPYC).", "the phases, bands and saddle relaxed again in PBEsol, in our DFT code, with steps from PET-MAD (96 atoms): 978 s on 4 vCPUs (AMD EPYC).", "tighter PBEsol relaxations of the phases in our DFT code (96 atoms): 349 s on 8 vCPUs (Intel Xeon).", "PBEsol single points in our DFT code, with a search for lower electronic states (96 atoms): 122 s on 8 vCPUs (AMD EPYC).", "the phases, bands and saddle relaxed again in LDA, in our DFT code, with steps from PET-MAD (96 atoms): 1,893 s on 4 vCPUs (AMD EPYC).", "tighter LDA relaxations of the phases in our DFT code (96 atoms): 251 s on 8 vCPUs (Intel Xeon).", "LDA single points in our DFT code, with a search for lower electronic states (96 atoms): 58 s on 16 vCPUs (AMD EPYC).", "HSE06 single points in our DFT code, with a search for lower electronic states (96 atoms): 56 s on one H200.", "r²SCAN+rVV10 single points in our DFT code, with a search for lower electronic states, 2 runs (96 atoms): 118 to 153 s each on 8 vCPUs (AMD EPYC).", "r²SCAN+rVV10 single points in our DFT code, with a search for lower electronic states (96 atoms): 216 s on 16 vCPUs (Intel Xeon).", "HSE06 single points in our DFT code, with a search for lower electronic states (96 atoms): 68 s on one H100."]}